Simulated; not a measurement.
{"material": "amorphous Ca₂Ta₂O₇ on 4H-SiC", "family": "amorphous insulators on GaN and silicon carbide", "design": {"channel": "4H-SiC", "host": "Ta", "guest": "Ca", "share": 0.5, "nitrogen": 0}, "what": "one periodic stack of amorphous Ca₂Ta₂O₇ and 4H-SiC(0001), with two interfaces", "formula": "Ca18Ta18C120H24O75Si120", "method": "Quenched from the melt with the learned potential PET-MAD, and partly relaxed in r²SCAN with the channel's inner planes held. The barriers use this stack's line-up, HSE06 edges for the channel, and dielectric-dependent PBE0 edges for the vibrating glass. The channel is two mirrored halves, whose backs are capped with hydrogen and face each other across a gap.", "check_against_measurements": {"summary": "Barriers for holes were compared with 18 photoemission values from three groups, mostly of simple oxides on GaN. A change of insulator within one group's values was 0.63 eV off, against 1.03 eV for predicting no change, but among the metal oxides alone it was hardly better than predicting no change. Barriers for electrons failed the same check (1.6 eV off, no better than no change), and oxynitrides, the interface's own dipole and the other properties are unchecked.", "properties": {"barrier for holes": {"bar": "missed, with an error in a change of 0.63 eV, where 0.5 was allowed and predicting no change gives 1.03", "least_change_taken_as_resolved": "0.65 eV"}}, "failed": {"barrier for electrons": "an error in a change of 1.63 eV, against a bar of 0.50 and 1.60 for predicting no change"}}, "known_limit": "Against 12 measured cases on GaN and SiC, ten of this method's conduction edges were within about 0.8 eV, as often high as low. MgO's was about 3 eV too low, and that of an oxide of Al and Ti 1.5 eV too high. So a change in the barrier for electrons between insulators was no better than predicting none.", "caveats": ["By our own rule, a cell is partly crystallised if its cations' strongest Bragg peak is over half a perfect crystal's. Glassy ones have 0.15 to 0.4 of it, and some lie between.", "The hybrid's gaps of these glasses can miss those of real films by about 2 eV either way. Silica's is 9.9 eV against a measured 8.9 (Afanas'ev and Stesmans, 2000), and MgO's barriers on GaN are 2.3 eV for holes and 0.1 for electrons, against a measured 1.2 and 2.8 (Supardan and colleagues, 2019)."], "quench_ps": 13.8, "partly_crystallised": false, "strongest_bragg_peak_of_the_cations": 0.443, "barriers_ev": {"electrons": 0.441, "holes": 2.765}, "r2scan_gap_at_one_k_point_ev": 1.787, "largest_force_left_ev_angstrom": 0.34, "structure_from_learned_potential": {"lattice_angstrom": [[9.228, 5.328, 0.0], [-9.228, 5.328, 0.0], [0.0, 0.0, 46.904]], "sites_fractional": [["Si", 0.9942, 0.4936, 0.5832], ["Si", 0.1661, 0.8346, 0.584], ["Si", 0.0006, 0.0032, 0.5857], ["Si", 0.1692, 0.3323, 0.586], ["Si", 0.3306, 0.6675, 0.5862], ["Si", 0.3329, 0.1649, 0.5854], ["Si", 0.5019, 0.4985, 0.5845], ["Si", 0.6648, 0.8326, 0.5837], ["Si", 0.4964, 0.9978, 0.5849], ["Si", 0.6643, 0.3362, 0.5814], ["Si", 0.8308, 0.6673, 0.584], ["Si", 0.8308, 0.1615, 0.5831], ["C", 0.1626, 0.6638, 0.5716], ["C", 0.3329, 0.9987, 0.5706], ["C", 0.1671, 0.1668, 0.5712], ["C", 0.3348, 0.5019, 0.5723], ["C", 0.4975, 0.8324, 0.5712], ["C", 0.4978, 0.3325, 0.57], ["C", 0.6654, 0.6667, 0.5707], ["C", 0.8317, 0.9979, 0.5706], ["C", 0.6646, 0.1661, 0.5712], ["C", 0.8328, 0.5017, 0.5699], ["C", 0.9986, 0.8337, 0.5715], ["C", 0.9993, 0.3293, 0.5711], ["Si", 0.1661, 0.6661, 0.531], ["Si", 0.3332, 0.9998, 0.5307], ["Si", 0.1668, 0.1668, 0.5312], ["Si", 0.3337, 0.5005, 0.5315], ["Si", 0.499, 0.8328, 0.5309], ["Si", 0.4989, 0.333, 0.5303], ["Si", 0.6662, 0.6666, 0.5306], ["Si", 0.8335, 0.9998, 0.5305], ["Si", 0.6657, 0.1659, 0.5305], ["Si", 0.8336, 0.5009, 0.53], ["Si", 1.0, 0.8338, 0.5311], ["Si", 0.0003, 0.3322, 0.5307], ["C", 0.1667, 0.5, 0.5173], ["C", 0.3333, 0.8333, 0.5173], ["C", 0.1667, 1.0, 0.5173], ["C", 0.3333, 0.3333, 0.5173], ["C", 0.5, 0.6667, 0.5173], ["C", 0.5, 0.1667, 0.5173], ["C", 0.6667, 0.5, 0.5173], ["C", 0.8333, 0.8333, 0.5173], ["C", 0.6667, 1.0, 0.5173], ["C", 0.8333, 0.3333, 0.5173], ["C", 0.0, 0.6667, 0.5173], ["C", 0.0, 0.1667, 0.5173], ["Si", 0.1667, 0.5, 0.4769], ["Si", 0.3333, 0.8333, 0.4769], ["Si", 0.1667, 1.0, 0.4769], ["Si", 0.3333, 0.3333, 0.4769], ["Si", 0.5, 0.6667, 0.4769], ["Si", 0.5, 0.1667, 0.4769], ["Si", 0.6667, 0.5, 0.4769], ["Si", 0.8333, 0.8333, 0.4769], ["Si", 0.6667, 1.0, 0.4769], ["Si", 0.8333, 0.3333, 0.4769], ["Si", 0.0, 0.6667, 0.4769], ["Si", 0.0, 0.1667, 0.4769], ["C", 0.1667, 0.6667, 0.4635], ["C", 0.3333, 0.0, 0.4635], ["C", 0.1667, 0.1667, 0.4635], ["C", 0.3333, 0.5, 0.4635], ["C", 0.5, 0.8333, 0.4635], ["C", 0.5, 0.3333, 0.4635], ["C", 0.6667, 0.6667, 0.4635], ["C", 0.8333, 0.0, 0.4635], ["C", 0.6667, 0.1667, 0.4635], ["C", 0.8333, 0.5, 0.4635], ["C", 0.0, 0.8333, 0.4635], ["C", 0.0, 0.3333, 0.4635], ["Si", 0.1667, 0.6667, 0.4232], ["Si", 0.3333, 0.0, 0.4232], ["Si", 0.1667, 0.1667, 0.4232], ["Si", 0.3333, 0.5, 0.4232], ["Si", 0.5, 0.8333, 0.4232], ["Si", 0.5, 0.3333, 0.4232], ["Si", 0.6667, 0.6667, 0.4232], ["Si", 0.8333, 0.0, 0.4232], ["Si", 0.6667, 0.1667, 0.4232], ["Si", 0.8333, 0.5, 0.4232], ["Si", 0.0, 0.8333, 0.4232], ["Si", 0.0, 0.3333, 0.4232], ["C", 1.0, 0.5, 0.4099], ["C", 0.1667, 0.8333, 0.4099], ["C", 0.0, 0.0, 0.4099], ["C", 0.1667, 0.3333, 0.4099], ["C", 0.3333, 0.6667, 0.4099], ["C", 0.3333, 0.1667, 0.4099], ["C", 0.5, 0.5, 0.4099], ["C", 0.6667, 0.8333, 0.4099], ["C", 0.5, 1.0, 0.4099], ["C", 0.6667, 0.3333, 0.4099], ["C", 0.8333, 0.6667, 0.4099], ["C", 0.8333, 0.1667, 0.4099], ["Si", 1.0, 0.5, 0.3695], ["Si", 0.1667, 0.8333, 0.3695], ["Si", 0.0, 0.0, 0.3695], ["Si", 0.1667, 0.3333, 0.3695], ["Si", 0.3333, 0.6667, 0.3695], ["Si", 0.3333, 0.1667, 0.3695], ["Si", 0.5, 0.5, 0.3695], ["Si", 0.6667, 0.8333, 0.3695], ["Si", 0.5, 1.0, 0.3695], ["Si", 0.6667, 0.3333, 0.3695], ["Si", 0.8333, 0.6667, 0.3695], ["Si", 0.8333, 0.1667, 0.3695], ["C", 0.1667, 0.6667, 0.3561], ["C", 0.3333, 0.0, 0.3561], ["C", 0.1667, 0.1667, 0.3561], ["C", 0.3333, 0.5, 0.3561], ["C", 0.5, 0.8333, 0.3561], ["C", 0.5, 0.3333, 0.3561], ["C", 0.6667, 0.6667, 0.3561], ["C", 0.8333, 0.0, 0.3561], ["C", 0.6667, 0.1667, 0.3561], ["C", 0.8333, 0.5, 0.3561], ["C", 0.0, 0.8333, 0.3561], ["C", 0.0, 0.3333, 0.3561], ["H", 0.1667, 0.6667, 0.3333], ["H", 0.3333, 0.0, 0.3333], ["H", 0.1667, 0.1667, 0.3333], ["H", 0.3333, 0.5, 0.3333], ["H", 0.5, 0.8333, 0.3333], ["H", 0.5, 0.3333, 0.3333], ["H", 0.6667, 0.6667, 0.3333], ["H", 0.8333, 0.0, 0.3333], ["H", 0.6667, 0.1667, 0.3333], ["H", 0.8333, 0.5, 0.3333], ["H", 0.0, 0.8333, 0.3333], ["H", 0.0, 0.3333, 0.3333], ["Si", 0.9994, 0.5018, 0.0084], ["Si", 0.1652, 0.8343, 0.9982], ["Si", 0.0016, 0.0006, 0.9992], ["Si", 0.1683, 0.3384, 0.9994], ["Si", 0.3361, 0.6715, 0.9991], ["Si", 0.332, 0.1782, 0.9982], ["Si", 0.4993, 0.5039, 0.9985], ["Si", 0.671, 0.8361, 0.9975], ["Si", 0.507, 0.004, 0.9985], ["Si", 0.6633, 0.3295, 0.0007], ["Si", 0.8332, 0.6676, 0.9991], ["Si", 0.8318, 0.167, 0.0008], ["C", 0.1672, 0.6694, 0.0135], ["C", 0.3349, 0.0049, 0.0106], ["C", 0.1656, 0.1709, 0.0133], ["C", 0.3337, 0.5034, 0.0131], ["C", 0.5026, 0.8364, 0.0127], ["C", 0.5006, 0.3375, 0.0132], ["C", 0.6671, 0.6678, 0.0126], ["C", 0.8353, 0.0024, 0.0132], ["C", 0.6673, 0.1674, 0.0145], ["C", 0.8309, 0.4993, 0.0138], ["C", 0.0002, 0.833, 0.0132], ["C", 0.0005, 0.3346, 0.0137], ["Si", 0.1677, 0.6682, 0.0543], ["Si", 0.3336, 0.0014, 0.0523], ["Si", 0.1669, 0.1674, 0.0533], ["Si", 0.3342, 0.5007, 0.0532], ["Si", 0.5011, 0.834, 0.0529], ["Si", 0.4994, 0.3338, 0.0533], ["Si", 0.6665, 0.6672, 0.0529], ["Si", 0.8331, 0.9996, 0.0532], ["Si", 0.6658, 0.1657, 0.054], ["Si", 0.832, 0.5, 0.0546], ["Si", 1.0, 0.8338, 0.0532], ["Si", 0.0003, 0.3325, 0.0546], ["C", 0.1667, 0.5, 0.067], ["C", 0.3333, 0.8333, 0.067], ["C", 0.1667, 1.0, 0.067], ["C", 0.3333, 0.3333, 0.067], ["C", 0.5, 0.6667, 0.067], ["C", 0.5, 0.1667, 0.067], ["C", 0.6667, 0.5, 0.067], ["C", 0.8333, 0.8333, 0.067], ["C", 0.6667, 1.0, 0.067], ["C", 0.8333, 0.3333, 0.067], ["C", 0.0, 0.6667, 0.067], ["C", 0.0, 0.1667, 0.067], ["Si", 0.1667, 0.5, 0.1074], ["Si", 0.3333, 0.8333, 0.1074], ["Si", 0.1667, 1.0, 0.1074], ["Si", 0.3333, 0.3333, 0.1074], ["Si", 0.5, 0.6667, 0.1074], ["Si", 0.5, 0.1667, 0.1074], ["Si", 0.6667, 0.5, 0.1074], ["Si", 0.8333, 0.8333, 0.1074], ["Si", 0.6667, 1.0, 0.1074], ["Si", 0.8333, 0.3333, 0.1074], ["Si", 0.0, 0.6667, 0.1074], ["Si", 0.0, 0.1667, 0.1074], ["C", 0.1667, 0.6667, 0.1208], ["C", 0.3333, 0.0, 0.1208], ["C", 0.1667, 0.1667, 0.1208], ["C", 0.3333, 0.5, 0.1208], ["C", 0.5, 0.8333, 0.1208], ["C", 0.5, 0.3333, 0.1208], ["C", 0.6667, 0.6667, 0.1208], ["C", 0.8333, 0.0, 0.1208], ["C", 0.6667, 0.1667, 0.1208], ["C", 0.8333, 0.5, 0.1208], ["C", 0.0, 0.8333, 0.1208], ["C", 0.0, 0.3333, 0.1208], ["Si", 0.1667, 0.6667, 0.1611], ["Si", 0.3333, 0.0, 0.1611], ["Si", 0.1667, 0.1667, 0.1611], ["Si", 0.3333, 0.5, 0.1611], ["Si", 0.5, 0.8333, 0.1611], ["Si", 0.5, 0.3333, 0.1611], ["Si", 0.6667, 0.6667, 0.1611], ["Si", 0.8333, 0.0, 0.1611], ["Si", 0.6667, 0.1667, 0.1611], ["Si", 0.8333, 0.5, 0.1611], ["Si", 0.0, 0.8333, 0.1611], ["Si", 0.0, 0.3333, 0.1611], ["C", 1.0, 0.5, 0.1744], ["C", 0.1667, 0.8333, 0.1744], ["C", 0.0, 0.0, 0.1744], ["C", 0.1667, 0.3333, 0.1744], ["C", 0.3333, 0.6667, 0.1744], ["C", 0.3333, 0.1667, 0.1744], ["C", 0.5, 0.5, 0.1744], ["C", 0.6667, 0.8333, 0.1744], ["C", 0.5, 1.0, 0.1744], ["C", 0.6667, 0.3333, 0.1744], ["C", 0.8333, 0.6667, 0.1744], ["C", 0.8333, 0.1667, 0.1744], ["Si", 1.0, 0.5, 0.2147], ["Si", 0.1667, 0.8333, 0.2147], ["Si", 0.0, 0.0, 0.2147], ["Si", 0.1667, 0.3333, 0.2147], ["Si", 0.3333, 0.6667, 0.2147], ["Si", 0.3333, 0.1667, 0.2147], ["Si", 0.5, 0.5, 0.2147], ["Si", 0.6667, 0.8333, 0.2147], ["Si", 0.5, 1.0, 0.2147], ["Si", 0.6667, 0.3333, 0.2147], ["Si", 0.8333, 0.6667, 0.2147], ["Si", 0.8333, 0.1667, 0.2147], ["C", 0.1667, 0.6667, 0.2282], ["C", 0.3333, 0.0, 0.2282], ["C", 0.1667, 0.1667, 0.2282], ["C", 0.3333, 0.5, 0.2282], ["C", 0.5, 0.8333, 0.2282], ["C", 0.5, 0.3333, 0.2282], ["C", 0.6667, 0.6667, 0.2282], ["C", 0.8333, 0.0, 0.2282], ["C", 0.6667, 0.1667, 0.2282], ["C", 0.8333, 0.5, 0.2282], ["C", 0.0, 0.8333, 0.2282], ["C", 0.0, 0.3333, 0.2282], ["H", 0.1667, 0.6667, 0.251], ["H", 0.3333, 0.0, 0.251], ["H", 0.1667, 0.1667, 0.251], ["H", 0.3333, 0.5, 0.251], ["H", 0.5, 0.8333, 0.251], ["H", 0.5, 0.3333, 0.251], ["H", 0.6667, 0.6667, 0.251], ["H", 0.8333, 0.0, 0.251], ["H", 0.6667, 0.1667, 0.251], ["H", 0.8333, 0.5, 0.251], ["H", 0.0, 0.8333, 0.251], ["H", 0.0, 0.3333, 0.251], ["O", 0.3896, 0.8639, 0.9043], ["O", 0.8578, 0.3742, 0.9233], ["O", 0.8906, 0.1269, 0.8177], ["Ca", 0.8941, 0.4981, 0.7655], ["Ta", 0.1088, 0.354, 0.7206], ["Ta", 0.8032, 0.3066, 0.6402], ["O", 0.1733, 0.3353, 0.6852], ["O", 0.6699, 0.3411, 0.6673], ["Ca", 0.2989, 0.9926, 0.8132], ["Ca", 0.2179, 0.3057, 0.8239], ["Ta", 0.673, 0.5096, 0.6477], ["O", 0.8469, 0.6265, 0.6713], ["O", 0.3254, 0.6775, 0.9653], ["O", 0.3185, 0.5302, 0.919], ["O", 0.3173, 0.9781, 0.6737], ["O", 0.4817, 0.6134, 0.7787], ["O", 0.832, 0.6476, 0.9651], ["O", 0.3187, 0.6799, 0.6207], ["O", 0.7018, 0.834, 0.8115], ["Ta", 0.9196, 0.9613, 0.8139], ["Ca", 0.867, 0.4803, 0.8817], ["O", 0.7111, 0.0212, 0.765], ["O", 0.4845, 0.8413, 0.6671], ["Ca", 0.3354, 0.9302, 0.7244], ["Ca", 0.6576, 0.4843, 0.9373], ["Ca", 0.9898, 0.8506, 0.6483], ["O", 0.8106, 0.1511, 0.619], ["O", 0.4866, 0.4979, 0.9636], ["O", 0.1478, 0.6946, 0.6651], ["O", 0.8341, 0.1821, 0.9662], ["O", 0.6126, 0.7953, 0.8802], ["O", 0.1054, 0.1793, 0.74], ["Ta", 0.2924, 0.5781, 0.7673], ["Ta", 0.3027, 0.3618, 0.9332], ["Ca", 0.5064, 0.7673, 0.9317], ["O", 0.1787, 0.3426, 0.6204], ["O", 0.9064, 0.8953, 0.7767], ["O", 0.8183, 0.4545, 0.7187], ["Ta", 0.9976, 0.6123, 0.6947], ["O", 0.1605, 0.348, 0.9646], ["Ca", 0.5827, 0.9955, 0.8725], ["O", 0.6785, 0.8391, 0.9637], ["O", 0.1632, 0.8227, 0.9638], ["O", 0.1771, 0.847, 0.6191], ["O", 0.4915, 0.9871, 0.6203], ["O", 0.1528, 0.2347, 0.9117], ["O", 0.539, 0.5052, 0.6724], ["Ta", 0.6719, 0.9441, 0.652], ["O", 0.551, 0.1836, 0.912], ["O", 0.285, 0.0312, 0.7633], ["O", 0.0828, 0.6694, 0.8991], ["Ta", 0.1273, 0.6123, 0.8241], ["O", 0.9302, 0.3996, 0.6704], ["O", 0.8953, 0.9165, 0.9043], ["O", 0.725, 0.5719, 0.785], ["O", 0.6956, 0.7466, 0.7382], ["O", 0.3436, 0.1674, 0.6191], ["Ta", 0.7033, 0.1952, 0.9365], ["O", 0.4003, 0.3154, 0.8474], ["Ca", 0.1323, 0.5511, 0.9369], ["O", 0.7862, 0.9137, 0.6757], ["O", 0.6633, 0.3196, 0.9662], ["O", 0.738, 0.2934, 0.7898], ["Ta", 0.7782, 0.7822, 0.8793], ["Ta", 0.6865, 0.721, 0.7778], ["Ca", 0.8482, 0.9884, 0.7311], ["O", 0.6652, 0.8391, 0.6187], ["O", 0.0074, 0.9952, 0.9652], ["O", 0.0586, 0.6652, 0.7943], ["Ta", 0.7192, 0.1134, 0.7978], ["Ta", 0.4712, 0.2493, 0.8767], ["O", 0.5334, 0.0243, 0.9636], ["O", 0.679, 0.3554, 0.617], ["O", 0.0893, 0.4313, 0.7623], ["O", 0.65, 0.3285, 0.8593], ["Ca", 0.9867, 0.8173, 0.9358], ["O", 0.8941, 0.832, 0.8454], ["O", 0.2487, 0.543, 0.8104], ["O", 0.3143, 0.4768, 0.7345], ["O", 0.7259, 0.068, 0.9126], ["O", 0.8179, 0.6591, 0.6192], ["O", 0.7175, 0.1355, 0.6676], ["O", 0.5505, 0.0271, 0.8193], ["O", 0.0668, 0.7722, 0.7162], ["Ca", 0.3469, 0.0285, 0.9421], ["O", 0.3282, 0.2029, 0.9638], ["O", 0.9667, 0.459, 0.618], ["O", 0.1046, 0.5279, 0.711], ["O", 0.3625, 0.3092, 0.7876], ["Ca", 0.313, 0.291, 0.651], ["O", 0.9817, 0.4661, 0.8434], ["Ta", 0.2323, 0.8486, 0.8856], ["Ca", 0.5386, 0.5251, 0.7192], ["Ca", 0.941, 0.1013, 0.9333], ["O", 0.8902, 0.2273, 0.718], ["O", 0.184, 0.9624, 0.9063], ["Ca", 0.1631, 0.4941, 0.6509], ["O", 0.2183, 0.7905, 0.8444], ["O", 0.9944, 0.0046, 0.6196], ["O", 0.1234, 0.0644, 0.8181], ["O", 0.3216, 0.7494, 0.7549], ["O", 0.5809, 0.1311, 0.7204], ["O", 0.4519, 0.3586, 0.9082], ["O", 0.7637, 0.6164, 0.896], ["Ca", 0.5876, 0.3739, 0.8118], ["Ta", 0.7405, 0.261, 0.7028], ["O", 0.5233, 0.4911, 0.6191], ["Ta", 0.2875, 0.2014, 0.7544], ["Ta", 0.3238, 0.8591, 0.6471], ["O", 0.3804, 0.0504, 0.8639], ["O", 0.4213, 0.2829, 0.7266]]}, "structure_after_r2scan": {"lattice_angstrom": [[9.228, 5.328, 0.0], [-9.228, 5.328, 0.0], [0.0, 0.0, 46.904]], "sites_fractional": [["Si", 0.9954, 0.4929, 0.5832], ["Si", 0.1664, 0.8331, 0.5844], ["Si", 0.0004, 0.0021, 0.5857], ["Si", 0.1697, 0.3308, 0.5858], ["Si", 0.3317, 0.667, 0.5859], ["Si", 0.3325, 0.1635, 0.5855], ["Si", 0.5029, 0.4972, 0.5847], ["Si", 0.6653, 0.8317, 0.5834], ["Si", 0.4965, 0.9971, 0.5845], ["Si", 0.6654, 0.3345, 0.5815], ["Si", 0.8312, 0.6663, 0.584], ["Si", 0.8311, 0.1603, 0.5828], ["C", 0.1632, 0.663, 0.5718], ["C", 0.3324, 0.9975, 0.5708], ["C", 0.1672, 0.1657, 0.5712], ["C", 0.3356, 0.501, 0.5725], ["C", 0.4983, 0.8319, 0.5712], ["C", 0.4985, 0.331, 0.5703], ["C", 0.6657, 0.6657, 0.5709], ["C", 0.832, 0.997, 0.5705], ["C", 0.665, 0.1652, 0.5712], ["C", 0.8333, 0.5007, 0.5702], ["C", 0.9993, 0.8327, 0.5719], ["C", 0.9998, 0.3285, 0.5711], ["Si", 0.166, 0.666, 0.531], ["Si", 0.333, 0.9996, 0.5308], ["Si", 0.1668, 0.1665, 0.5312], ["Si", 0.3341, 0.5003, 0.5315], ["Si", 0.4991, 0.8326, 0.5308], ["Si", 0.499, 0.3327, 0.5304], ["Si", 0.6662, 0.6664, 0.5306], ["Si", 0.8336, 0.9997, 0.5305], ["Si", 0.6657, 0.1658, 0.5304], ["Si", 0.8337, 0.5008, 0.5301], ["Si", 0.0001, 0.8335, 0.5311], ["Si", 0.0004, 0.332, 0.5307], ["C", 0.1667, 0.5, 0.5173], ["C", 0.3333, 0.8333, 0.5173], ["C", 0.1667, 1.0, 0.5173], ["C", 0.3333, 0.3333, 0.5173], ["C", 0.5, 0.6667, 0.5173], ["C", 0.5, 0.1667, 0.5173], ["C", 0.6667, 0.5, 0.5173], ["C", 0.8333, 0.8333, 0.5173], ["C", 0.6667, 1.0, 0.5173], ["C", 0.8333, 0.3333, 0.5173], ["C", 0.0, 0.6667, 0.5173], ["C", 0.0, 0.1667, 0.5173], ["Si", 0.1667, 0.5, 0.4769], ["Si", 0.3333, 0.8333, 0.4769], ["Si", 0.1667, 1.0, 0.4769], ["Si", 0.3333, 0.3333, 0.4769], ["Si", 0.5, 0.6667, 0.4769], ["Si", 0.5, 0.1667, 0.4769], ["Si", 0.6667, 0.5, 0.4769], ["Si", 0.8333, 0.8333, 0.4769], ["Si", 0.6667, 1.0, 0.4769], ["Si", 0.8333, 0.3333, 0.4769], ["Si", 0.0, 0.6667, 0.4769], ["Si", 0.0, 0.1667, 0.4769], ["C", 0.1667, 0.6667, 0.4635], ["C", 0.3333, 0.0, 0.4635], ["C", 0.1667, 0.1667, 0.4635], ["C", 0.3333, 0.5, 0.4635], ["C", 0.5, 0.8333, 0.4635], ["C", 0.5, 0.3333, 0.4635], ["C", 0.6667, 0.6667, 0.4635], ["C", 0.8333, 0.0, 0.4635], ["C", 0.6667, 0.1667, 0.4635], ["C", 0.8333, 0.5, 0.4635], ["C", 0.0, 0.8333, 0.4635], ["C", 0.0, 0.3333, 0.4635], ["Si", 0.1667, 0.6667, 0.4232], ["Si", 0.3333, 0.0, 0.4232], ["Si", 0.1667, 0.1667, 0.4232], ["Si", 0.3333, 0.5, 0.4232], ["Si", 0.5, 0.8333, 0.4232], ["Si", 0.5, 0.3333, 0.4232], ["Si", 0.6667, 0.6667, 0.4232], ["Si", 0.8333, 0.0, 0.4232], ["Si", 0.6667, 0.1667, 0.4232], ["Si", 0.8333, 0.5, 0.4232], ["Si", 0.0, 0.8333, 0.4232], ["Si", 0.0, 0.3333, 0.4232], ["C", 1.0, 0.5, 0.4099], ["C", 0.1667, 0.8333, 0.4099], ["C", 0.0, 0.0, 0.4099], ["C", 0.1667, 0.3333, 0.4099], ["C", 0.3333, 0.6667, 0.4099], ["C", 0.3333, 0.1667, 0.4099], ["C", 0.5, 0.5, 0.4099], ["C", 0.6667, 0.8333, 0.4099], ["C", 0.5, 1.0, 0.4099], ["C", 0.6667, 0.3333, 0.4099], ["C", 0.8333, 0.6667, 0.4099], ["C", 0.8333, 0.1667, 0.4099], ["Si", 1.0, 0.5, 0.3695], ["Si", 0.1667, 0.8333, 0.3695], ["Si", 0.0, 0.0, 0.3695], ["Si", 0.1667, 0.3333, 0.3695], ["Si", 0.3333, 0.6667, 0.3695], ["Si", 0.3333, 0.1667, 0.3695], ["Si", 0.5, 0.5, 0.3695], ["Si", 0.6667, 0.8333, 0.3695], ["Si", 0.5, 1.0, 0.3695], ["Si", 0.6667, 0.3333, 0.3695], ["Si", 0.8333, 0.6667, 0.3695], ["Si", 0.8333, 0.1667, 0.3695], ["C", 0.1667, 0.6667, 0.3561], ["C", 0.3333, 0.0, 0.3561], ["C", 0.1667, 0.1667, 0.3561], ["C", 0.3333, 0.5, 0.3561], ["C", 0.5, 0.8333, 0.3561], ["C", 0.5, 0.3333, 0.3561], ["C", 0.6667, 0.6667, 0.3561], ["C", 0.8333, 0.0, 0.3561], ["C", 0.6667, 0.1667, 0.3561], ["C", 0.8333, 0.5, 0.3561], ["C", 0.0, 0.8333, 0.3561], ["C", 0.0, 0.3333, 0.3561], ["H", 0.1667, 0.6667, 0.3333], ["H", 0.3333, 0.0, 0.3333], ["H", 0.1667, 0.1667, 0.3333], ["H", 0.3333, 0.5, 0.3333], ["H", 0.5, 0.8333, 0.3333], ["H", 0.5, 0.3333, 0.3333], ["H", 0.6667, 0.6667, 0.3333], ["H", 0.8333, 0.0, 0.3333], ["H", 0.6667, 0.1667, 0.3333], ["H", 0.8333, 0.5, 0.3333], ["H", 0.0, 0.8333, 0.3333], ["H", 0.0, 0.3333, 0.3333], ["Si", 0.9988, 0.5013, 0.0088], ["Si", 0.1652, 0.8323, 0.999], ["Si", 0.0018, 0.9979, 0.9996], ["Si", 0.1688, 0.3373, 0.0002], ["Si", 0.3349, 0.6687, 0.9989], ["Si", 0.3314, 0.1759, 0.9986], ["Si", 0.4996, 0.5032, 0.9977], ["Si", 0.6699, 0.8368, 0.9977], ["Si", 0.5077, 0.0045, 0.9989], ["Si", 0.663, 0.3297, 0.0003], ["Si", 0.8321, 0.6654, 0.9993], ["Si", 0.8331, 0.1667, 0.0005], ["C", 0.1677, 0.668, 0.0137], ["C", 0.3352, 0.0043, 0.0108], ["C", 0.1654, 0.1691, 0.0134], ["C", 0.3348, 0.5026, 0.0131], ["C", 0.5014, 0.8355, 0.0124], ["C", 0.5002, 0.3369, 0.0128], ["C", 0.6666, 0.668, 0.0122], ["C", 0.8357, 0.0019, 0.0129], ["C", 0.6687, 0.1681, 0.0142], ["C", 0.8301, 0.4981, 0.0139], ["C", 0.9996, 0.8307, 0.0135], ["C", 0.0003, 0.3341, 0.0136], ["Si", 0.1675, 0.6675, 0.0545], ["Si", 0.3337, 0.0014, 0.0524], ["Si", 0.1669, 0.1671, 0.0534], ["Si", 0.3348, 0.5007, 0.0532], ["Si", 0.5008, 0.8336, 0.0528], ["Si", 0.4995, 0.3338, 0.0531], ["Si", 0.6663, 0.6673, 0.0527], ["Si", 0.8331, 0.9995, 0.0531], ["Si", 0.6662, 0.1659, 0.0538], ["Si", 0.8319, 0.4996, 0.0546], ["Si", 0.9996, 0.8331, 0.0533], ["Si", 0.0001, 0.3325, 0.0547], ["C", 0.1667, 0.5, 0.067], ["C", 0.3333, 0.8333, 0.067], ["C", 0.1667, 1.0, 0.067], ["C", 0.3333, 0.3333, 0.067], ["C", 0.5, 0.6667, 0.067], ["C", 0.5, 0.1667, 0.067], ["C", 0.6667, 0.5, 0.067], ["C", 0.8333, 0.8333, 0.067], ["C", 0.6667, 1.0, 0.067], ["C", 0.8333, 0.3333, 0.067], ["C", 0.0, 0.6667, 0.067], ["C", 0.0, 0.1667, 0.067], ["Si", 0.1667, 0.5, 0.1074], ["Si", 0.3333, 0.8333, 0.1074], ["Si", 0.1667, 1.0, 0.1074], ["Si", 0.3333, 0.3333, 0.1074], ["Si", 0.5, 0.6667, 0.1074], ["Si", 0.5, 0.1667, 0.1074], ["Si", 0.6667, 0.5, 0.1074], ["Si", 0.8333, 0.8333, 0.1074], ["Si", 0.6667, 1.0, 0.1074], ["Si", 0.8333, 0.3333, 0.1074], ["Si", 0.0, 0.6667, 0.1074], ["Si", 0.0, 0.1667, 0.1074], ["C", 0.1667, 0.6667, 0.1208], ["C", 0.3333, 0.0, 0.1208], ["C", 0.1667, 0.1667, 0.1208], ["C", 0.3333, 0.5, 0.1208], ["C", 0.5, 0.8333, 0.1208], ["C", 0.5, 0.3333, 0.1208], ["C", 0.6667, 0.6667, 0.1208], ["C", 0.8333, 0.0, 0.1208], ["C", 0.6667, 0.1667, 0.1208], ["C", 0.8333, 0.5, 0.1208], ["C", 0.0, 0.8333, 0.1208], ["C", 0.0, 0.3333, 0.1208], ["Si", 0.1667, 0.6667, 0.1611], ["Si", 0.3333, 0.0, 0.1611], ["Si", 0.1667, 0.1667, 0.1611], ["Si", 0.3333, 0.5, 0.1611], ["Si", 0.5, 0.8333, 0.1611], ["Si", 0.5, 0.3333, 0.1611], ["Si", 0.6667, 0.6667, 0.1611], ["Si", 0.8333, 0.0, 0.1611], ["Si", 0.6667, 0.1667, 0.1611], ["Si", 0.8333, 0.5, 0.1611], ["Si", 0.0, 0.8333, 0.1611], ["Si", 0.0, 0.3333, 0.1611], ["C", 1.0, 0.5, 0.1744], ["C", 0.1667, 0.8333, 0.1744], ["C", 0.0, 0.0, 0.1744], ["C", 0.1667, 0.3333, 0.1744], ["C", 0.3333, 0.6667, 0.1744], ["C", 0.3333, 0.1667, 0.1744], ["C", 0.5, 0.5, 0.1744], ["C", 0.6667, 0.8333, 0.1744], ["C", 0.5, 1.0, 0.1744], ["C", 0.6667, 0.3333, 0.1744], ["C", 0.8333, 0.6667, 0.1744], ["C", 0.8333, 0.1667, 0.1744], ["Si", 1.0, 0.5, 0.2147], ["Si", 0.1667, 0.8333, 0.2147], ["Si", 0.0, 0.0, 0.2147], ["Si", 0.1667, 0.3333, 0.2147], ["Si", 0.3333, 0.6667, 0.2147], ["Si", 0.3333, 0.1667, 0.2147], ["Si", 0.5, 0.5, 0.2147], ["Si", 0.6667, 0.8333, 0.2147], ["Si", 0.5, 1.0, 0.2147], ["Si", 0.6667, 0.3333, 0.2147], ["Si", 0.8333, 0.6667, 0.2147], ["Si", 0.8333, 0.1667, 0.2147], ["C", 0.1667, 0.6667, 0.2282], ["C", 0.3333, 0.0, 0.2282], ["C", 0.1667, 0.1667, 0.2282], ["C", 0.3333, 0.5, 0.2282], ["C", 0.5, 0.8333, 0.2282], ["C", 0.5, 0.3333, 0.2282], ["C", 0.6667, 0.6667, 0.2282], ["C", 0.8333, 0.0, 0.2282], ["C", 0.6667, 0.1667, 0.2282], ["C", 0.8333, 0.5, 0.2282], ["C", 0.0, 0.8333, 0.2282], ["C", 0.0, 0.3333, 0.2282], ["H", 0.1667, 0.6667, 0.251], ["H", 0.3333, 0.0, 0.251], ["H", 0.1667, 0.1667, 0.251], ["H", 0.3333, 0.5, 0.251], ["H", 0.5, 0.8333, 0.251], ["H", 0.5, 0.3333, 0.251], ["H", 0.6667, 0.6667, 0.251], ["H", 0.8333, 0.0, 0.251], ["H", 0.6667, 0.1667, 0.251], ["H", 0.8333, 0.5, 0.251], ["H", 0.0, 0.8333, 0.251], ["H", 0.0, 0.3333, 0.251], ["O", 0.3813, 0.8454, 0.9054], ["O", 0.8439, 0.3782, 0.9229], ["O", 0.814, 0.0663, 0.8237], ["Ca", 0.9321, 0.4901, 0.7622], ["Ta", 0.1223, 0.3544, 0.7224], ["Ta", 0.8115, 0.3059, 0.6407], ["O", 0.1829, 0.3465, 0.6862], ["O", 0.6783, 0.3362, 0.6674], ["Ca", 0.2776, 0.9864, 0.8126], ["Ca", 0.2516, 0.321, 0.8233], ["Ta", 0.6775, 0.5046, 0.6472], ["O", 0.8537, 0.6224, 0.6713], ["O", 0.3222, 0.669, 0.9649], ["O", 0.3029, 0.4989, 0.9179], ["O", 0.3196, 0.9706, 0.6741], ["O", 0.5161, 0.6201, 0.782], ["O", 0.829, 0.6406, 0.9653], ["O", 0.3218, 0.6801, 0.6207], ["O", 0.7476, 0.7497, 0.824], ["Ta", 0.9103, 0.9564, 0.8218], ["Ca", 0.865, 0.4602, 0.8784], ["O", 0.6967, 0.992, 0.7649], ["O", 0.4942, 0.8433, 0.6664], ["Ca", 0.3406, 0.9212, 0.724], ["Ca", 0.6599, 0.4898, 0.935], ["Ca", 0.9878, 0.8511, 0.6485], ["O", 0.8114, 0.1481, 0.6191], ["O", 0.4896, 0.4989, 0.9626], ["O", 0.1596, 0.6872, 0.6675], ["O", 0.8364, 0.1794, 0.9655], ["O", 0.5916, 0.782, 0.8754], ["O", 0.1082, 0.1705, 0.7391], ["Ta", 0.3267, 0.5776, 0.7678], ["Ta", 0.2827, 0.3285, 0.9337], ["Ca", 0.4975, 0.7293, 0.9323], ["O", 0.1796, 0.3389, 0.6202], ["O", 0.8937, 0.895, 0.7822], ["O", 0.8112, 0.4468, 0.7184], ["Ta", 0.002, 0.6081, 0.6947], ["O", 0.1629, 0.3468, 0.9655], ["Ca", 0.584, 0.9981, 0.8759], ["O", 0.6768, 0.847, 0.9636], ["O", 0.1657, 0.818, 0.9647], ["O", 0.1765, 0.8408, 0.6199], ["O", 0.4908, 0.9882, 0.62], ["O", 0.1218, 0.196, 0.9161], ["O", 0.547, 0.4968, 0.6732], ["Ta", 0.6824, 0.9435, 0.6517], ["O", 0.5433, 0.1638, 0.9123], ["O", 0.2709, 0.0145, 0.762], ["O", 0.0726, 0.6561, 0.8992], ["Ta", 0.1411, 0.608, 0.8234], ["O", 0.9383, 0.3969, 0.6713], ["O", 0.7982, 0.7933, 0.9124], ["O", 0.7406, 0.5352, 0.7821], ["O", 0.728, 0.724, 0.7411], ["O", 0.3409, 0.1645, 0.6193], ["Ta", 0.7037, 0.1957, 0.9373], ["O", 0.422, 0.3043, 0.8451], ["Ca", 0.1282, 0.5312, 0.9369], ["O", 0.794, 0.9063, 0.675], ["O", 0.6614, 0.3219, 0.9656], ["O", 0.7775, 0.29, 0.7869], ["Ta", 0.7436, 0.7465, 0.8747], ["Ta", 0.7186, 0.6949, 0.7806], ["Ca", 0.8524, 0.973, 0.7342], ["O", 0.666, 0.8358, 0.6185], ["O", 0.0079, 0.9846, 0.9657], ["O", 0.0714, 0.6608, 0.7937], ["Ta", 0.6983, 0.0977, 0.795], ["Ta", 0.4768, 0.2333, 0.8766], ["O", 0.5358, 0.0289, 0.9641], ["O", 0.6821, 0.3508, 0.6175], ["O", 0.1234, 0.4241, 0.7656], ["O", 0.6521, 0.274, 0.8596], ["Ca", 0.9916, 0.8054, 0.9371], ["O", 0.9256, 0.9083, 0.8607], ["O", 0.2787, 0.5548, 0.8111], ["O", 0.3371, 0.4701, 0.7351], ["O", 0.7324, 0.0744, 0.912], ["O", 0.8189, 0.6575, 0.6195], ["O", 0.7311, 0.1345, 0.6684], ["O", 0.5195, 0.0606, 0.8085], ["O", 0.0695, 0.7672, 0.7163], ["Ca", 0.345, 0.018, 0.9426], ["O", 0.3249, 0.1963, 0.9637], ["O", 0.9703, 0.4588, 0.6184], ["O", 0.0906, 0.5168, 0.7171], ["O", 0.3739, 0.2967, 0.7863], ["Ca", 0.3185, 0.2939, 0.6507], ["O", 0.9979, 0.4554, 0.8419], ["Ta", 0.2263, 0.8347, 0.8864], ["Ca", 0.5799, 0.5019, 0.7199], ["Ca", 0.8888, 0.0303, 0.9341], ["O", 0.8996, 0.2267, 0.7207], ["O", 0.1779, 0.9483, 0.907], ["Ca", 0.1694, 0.4927, 0.6497], ["O", 0.2134, 0.7822, 0.8446], ["O", 0.9923, 0.0032, 0.6196], ["O", 0.112, 0.0744, 0.8185], ["O", 0.3429, 0.7414, 0.7543], ["O", 0.5889, 0.1209, 0.7209], ["O", 0.435, 0.3292, 0.908], ["O", 0.7146, 0.5581, 0.8787], ["Ca", 0.6006, 0.3361, 0.8111], ["Ta", 0.7489, 0.2534, 0.7038], ["O", 0.525, 0.488, 0.6196], ["Ta", 0.2902, 0.1913, 0.7531], ["Ta", 0.3307, 0.8584, 0.6466], ["O", 0.371, 0.0359, 0.8647], ["O", 0.4227, 0.2607, 0.7249]]}, "definitions": "The barrier for holes is the channel's valence edge less the insulator's, and that for electrons is the insulator's conduction edge less the channel's. By our own rule, the glass's valence edge passes over one filled level for every 20 anions, which in oxides usually puts it 0.2 to 0.7 eV under the highest, and with nitrogen can put it further. Its conduction edge passes over up to as many empty levels that are spread over fewer than ten atoms.", "run_times": ["r²SCAN and HSE06 on the channel's crystal (8 atoms): 8 s on 16 vCPUs (Intel Xeon).", "melt, quench and vibrations of the glass with PET-MAD, 6 runs (99 atoms): 1,443 to 1,589 s each on 4 vCPUs (AMD EPYC).", "r²SCAN relaxation of the glass in the DFT code, 6 runs (99 atoms): 167 to 569 s each on 16 vCPUs (AMD EPYC, Intel Xeon).", "levels of the glass in the DFT code, once with HSE06 and twice with dielectric-dependent PBE0, 6 runs (99 atoms): 236 to 443 s each on 16 vCPUs (AMD EPYC, Intel Xeon).", "melt and quench of the insulator on the channel with PET-MAD, 10 runs (279 atoms): 1,014 to 1,461 s each on 16 vCPUs (AMD EPYC).", "r²SCAN relaxation of the stack in the DFT code, 10 runs (375 atoms): 269 to 430 s each on 16 vCPUs (AMD EPYC, Intel Xeon)."]}